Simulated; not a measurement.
{"formula": "Hg2As3Br", "space_group": "C2/c", "property": "lattice thermal conductivity", "of": {"temperature_K": 300}, "method": {"name": "the phonons' Boltzmann equation with three-phonon, four-phonon and isotope scattering, and wave-like tunnelling between branches, on forces from r²SCAN+rVV10", "program": "The DFT code, phono3py 4.13 and FourPhonon 1.3, with our own scripts for the force constants", "known_error": "In our test of r²SCAN near 300 K on 44 crystals that are bonded in three dimensions, it lay typically 13% above single crystals' measured values and 50% above polycrystals', and one in ten was off by a factor of 2."}, "notes": ["The crystal is taken as perfectly ordered, and any mixing of its elements on one kind of site, as in a solid solution, would usually lower the conductivity, and greatly if their masses differ widely.", "The conductivity is a mean over directions, for the perfect lattice as it is at 0 K, whether or not that survives to this temperature.", "The force constants were fitted to the forces in 118 randomly displaced supercells, with Born charges found by perturbation theory with r²SCAN.", "The strongest bonds set the cubic forces' share, which says little of a loosely held atom.", "The carriers' medians are weighted by the heat that each mode carries, and that of the free path needn't be the product of the other two. These medians follow whichever modes still carry the heat, so more scattering can raise them.", "The carriers' speed along a direction is only its part that way, and the figures that name no direction are of the mean.", "Branches are counted from the lowest at each wavevector.", "The phonons' mesh has 686 wavevectors, and a listed mode's share of the heat is that of all its equivalent wavevectors together. The modes nearest Γ also stand for the longer waves that the mesh misses, so their shares, and those of the lowest frequencies, depend on the mesh. The four-phonon rates are sampled at random, so the lifetime and share of a mode that is scattered mostly that way can be far off.", "Tunnelling between branches is in the conductivity, and is left out of the shares of the heat and of the medians.", "An element's sites are numbered in the order in which the structure lists them.", "Wavevectors q are in the reciprocal axes of the conventional cell.", "The values leave out spin–orbit coupling.", "The remaining notes are on the crystal's structure and ground state.", "Without spin–orbit coupling, a narrow gap in r²SCAN+rVV10 of a compound of Sb, Te, Hg or Tl can be too wide as well as too narrow."], "caution": "The crystal's structure or ground state is in some doubt; see the notes after the results.", "values": {"conductivity_W_per_m_K": 1.0, "conductivity_by_axis_W_per_m_K": {"a": 1.3, "b": 1.0, "c": 0.91}, "principal_conductivities_W_per_m_K": [0.63, 1.0, 1.4], "isotopically_pure_conductivity_W_per_m_K": 1.0, "conductivity_in_100_nm_grains_W_per_m_K": 0.79, "conductivity_by_axis_within_one_100_nm_grain_W_per_m_K": {"a": 1.0, "b": 0.8, "c": 0.67}, "frequency_below_which_heat_is_carried_in_100_nm_grains_cm-1": {"50%": 40, "90%": 186}, "percent_of_heat_by_the_lowest_three_branches_in_100_nm_grains": 44, "lattice_thermal_diffusivity_mm2_per_s": 0.65, "isochoric_heat_capacity_MJ_per_m3_K": 1.56, "heat_carriers": {"median_free_path_nm": 13, "median_speed_km_per_s": 1.3, "median_lifetime_ps": 9.4, "percent_of_heat_capacity_that_carries_half_the_heat": 1.0}, "heat_carriers_along_the_best_direction": {"median_speed_km_per_s": 1.0, "median_lifetime_ps": 7.5, "percent_of_heat_capacity_that_carries_half_the_heat": 0.9}, "heat_carriers_along_the_worst_direction": {"median_speed_km_per_s": 0.93, "median_lifetime_ps": 18, "percent_of_heat_capacity_that_carries_half_the_heat": 0.25}, "frequency_below_which_heat_is_carried_cm-1": {"50%": 26, "90%": 166}, "percent_of_heat_by_frequency_cm-1": {"0 to 20": 40, "20 to 40": 21, "40 to 60": 13, "60 to 80": 9, "80 to 100": 3, "100 to 120": 1, "120 to 140": 0, "140 to 160": 2, "160 to 180": 2, "180 to 200": 4, "over 200": 4}, "percent_of_heat_by_branch": {"1": 25, "2": 22, "3": 10, "4": 2, "5": 2, "6": 2, "7 to 36": 38}, "modes_that_carry_the_most_heat": [{"branch": 1, "at": "q = (0, 0, 1/7)", "equivalent_wavevectors": 2, "frequency_cm-1": 10, "speed_km_per_s": 1.8, "lifetime_ps": 110, "percent_of_heat": 3.1}, {"branch": 2, "at": "q = (0, 0, 1/7)", "equivalent_wavevectors": 2, "frequency_cm-1": 10, "speed_km_per_s": 1.7, "lifetime_ps": 120, "percent_of_heat": 2.9}, {"branch": 2, "at": "q = (1/7, 1/7, 0)", "equivalent_wavevectors": 4, "frequency_cm-1": 13, "speed_km_per_s": 1.6, "lifetime_ps": 63, "percent_of_heat": 2.3}, {"branch": 2, "at": "q = (1/7, 1/7, −1/7)", "equivalent_wavevectors": 4, "frequency_cm-1": 14, "speed_km_per_s": 1.9, "lifetime_ps": 48, "percent_of_heat": 2.3}, {"branch": 3, "at": "q = (0, 1/7, 0)", "equivalent_wavevectors": 2, "frequency_cm-1": 16, "speed_km_per_s": 3.0, "lifetime_ps": 37, "percent_of_heat": 2.2}, {"branch": 1, "at": "q = (1/7, 0, 0)", "equivalent_wavevectors": 2, "frequency_cm-1": 10, "speed_km_per_s": 1.8, "lifetime_ps": 82, "percent_of_heat": 2.1}, {"branch": 3, "at": "q = (1/7, 0, 0)", "equivalent_wavevectors": 2, "frequency_cm-1": 18, "speed_km_per_s": 3.2, "lifetime_ps": 25, "percent_of_heat": 2.1}, {"branch": 1, "at": "q = (1/7, 1/7, 0)", "equivalent_wavevectors": 4, "frequency_cm-1": 9, "speed_km_per_s": 1.3, "lifetime_ps": 80, "percent_of_heat": 1.8}], "heat_capacity_weighted_anharmonic_linewidth_percent_of_frequency": 2.6, "that_linewidth_without_four_phonon_scattering_percent": 1.5, "cubic_forces_at_classical_thermal_displacements_percent_of_harmonic": 17, "four_phonon_percent_of_heat_carrying_phonons_scattering": 30, "tunnelling_percent_of_conductivity": 10}, "structure": {"cell": {"a": 8.121, "b": 9.32, "c": 8.171, "beta": 99.25}, "sites": [["Hg", "8f", 0.2213, 0.1321, 0.1538], ["As", "4e", 0, 0.295, 0.25], ["As", "8f", 0.1292, 0.4387, 0.4855], ["Br", "4e", 0, 0.8653, 0.25]], "relaxed_in": "r²SCAN+rVV10", "starting_structure": "a calculated one from the Materials Project"}, "ground_state": {"method": "r²SCAN+rVV10", "program": "dft", "energy_above_hull_meV_per_atom": 0, "magnetic_order": "none"}, "notes_on_the_results": {"notes": ["The direction of the lowest principal value lies 27° from the normal to a and b.", "The conductivity would be 53% higher without four-phonon scattering, and unchanged in the relaxation-time approximation.", "Our own correction for the longest sound waves, which phono3py's mesh samples poorly, gives 12% of the conductivity.", "The grains' walls are taken to scatter every phonon. The conductivity in grains includes 0.10 W/(m K) of tunnelling, which was calculated again with the walls' scattering added to the modes' widths. The values by axis within one grain include tunnelling.", "Tunnelling isn't calculated again for the mean values without four-phonon scattering and with one isotope of each element, but is held at 0.10 W/(m K).", "By the fitted force constants, the lowest optical mode at Γ is 30 cm⁻¹, with 92% of its kinetic energy on Hg; and the lowest mode of the waves that double the cell, at the zone-boundary point q = (1, 0, 0), is 21 cm⁻¹, with 74% of its kinetic energy on Hg and 19% on As (16% on As2). Under 40 cm⁻¹ the fit can be off by tens of cm⁻¹, and can hide a weak instability. A mode can be low because its atoms are heavy, so these shares needn't show which atom is held most loosely.", "A separate calculation of its harmonic spectrum, by frozen waves, found no imaginary mode at its own wavevectors.", "The remaining notes are on the crystal's structure and ground state.", "Learned potentials relaxed some other structures of this formula and put them higher, and DFT didn't calculate them, so one may still be lower."]}, "run_times": {"this_property": ["Drawing of randomly displaced supercells: 2 s on 4 vCPUs (AMD EPYC).", "r²SCAN+rVV10 single point, 122 runs: from 9 s (36 atoms, 2×2×2 k-mesh) to 38 s (60 atoms, 2×2×2 k-mesh) on 16 vCPUs, summing to 38 min.", "r²SCAN DFPT permittivity and Born charges with their ground state (12 atoms, 75 k-points, further k-points of its own for the field's response): 1.8 min on 16 vCPUs (AMD EPYC).", "phono3py and FourPhonon, phonon Boltzmann transport with three-phonon scattering and randomly sampled four-phonon processes, after a fit of force constants to given forces (12 atoms, 686 three-phonon q-points): 5.8 min on 16 vCPUs (Intel Xeon).", "Together these used 12 vCPU-hours."]}}